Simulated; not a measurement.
{"formula": "Ag2SiF8", "space_group": "C2/m", "property": "electronic permittivity and Born charges", "method": {"name": "HSE06 perturbation theory, with the ions held, on the structure from r²SCAN, in its magnetic order", "program": "dft", "known_error": "In our tests of HSE06 on 15 magnetic insulators, beside four in which it gave no value or didn't finish, the electronic permittivity was typically 6% from the measured one, and no crystal's mean error was much over 10%, except in two compounds of Eu, whose values were 20 and 51% too high, but no tested crystal had a moment on a 4d or 5d metal."}, "notes": ["The indices and the reflectance, at normal incidence, hold well below the gap and above the vibrations, and the polarisability is by Clausius and Mossotti's relation. A single permittivity is a mean over directions, and the single index and the reflectance follow from the mean electronic permittivity. The principal indices are listed lowest first, and the birefringence is their spread.", "Tensors have x along a and y in the plane of a and b, and a Born tensor is that of the atom at its site's listed position, with a row for each direction of the field. An element's sites are numbered in the structure's order.", "The structure's stability wasn't tested in HSE06.", "The remaining notes are on the crystal's structure and ground state.", "r²SCAN can choose the wrong magnetic order, or give one to a crystal that really has none."], "caution": "Some of these results are doubtful; see the notes after them.", "structure": {"cell": {"a": 8.757, "b": 6.974, "c": 4.58, "beta": 92.4}, "sites": [["Ag", "4i", 0.3584, 0, 0.7468], ["Si", "2a", 0, 0, 0], ["F", "4i", 0.1208, 0, 0.7121], ["F", "4i", 0.4088, 0, 0.2575], ["F", "8j", 0.1095, 0.1689, 0.1657]], "relaxed_in": "r²SCAN", "starting_structure": "a calculated one from the Alexandria database"}, "values": {"electronic_permittivity": 2.71, "refractive_index": 1.65, "principal_refractive_indices": [1.512, 1.626, 1.789], "birefringence": 0.277, "reflectance_below_the_gap": 0.06, "electronic_polarisability_Å3_per_formula_unit": 12.1, "electronic_permittivity_tensor": [[3.15, 0, -0.16], [0, 2.29, 0], [-0.16, 0, 2.69]], "born_charges_e": [{"site": "Ag", "mean": 2.35, "tensor": [[2.82, 0, -0.14], [0, 2.0, 0], [-0.12, 0, 2.23]]}, {"site": "Si", "mean": 3.98, "tensor": [[4.46, 0, -1.38], [0, 3.97, 0], [0.06, 0, 3.52]]}, {"site": "F1", "mean": -1.15, "tensor": [[-2.04, 0, 0.66], [0, -0.57, 0], [0.36, 0, -0.84]]}, {"site": "F2", "mean": -1.04, "tensor": [[-1.08, 0, 0.12], [0, -0.51, 0], [0.05, 0, -1.52]]}, {"site": "F3", "mean": -1.08, "tensor": [[-0.96, -0.1, 0.02], [-0.33, -1.45, -0.31], [-0.16, -0.26, -0.82]]}]}, "ground_state": {"method": "r²SCAN", "program": "dft", "energy_above_hull_meV_per_atom": 42, "magnetic_order": "antiferromagnetic"}, "notes_on_the_results": {"notes": ["Where the gap without exact exchange is narrow or closed, as it is here, HSE06's electronic permittivity can be far off.", "The remaining notes are on the crystal's structure and ground state.", "Without a U, the gap in r²SCAN of a compound with moments on an open d shell can be several times too narrow."]}, "run_times": {"this_property": ["HSE06 single point (22 atoms, 32 k-points, spin-polarised): 29 s on 16 vCPUs (Intel Xeon).", "HSE06 DFPT permittivity and Born charges with their ground state (22 atoms, 32 k-points, further k-points of its own for the field's response, spin-polarised): 7.2 min on 32 vCPUs (Intel Xeon).", "Together these used 4.0 vCPU-hours."]}}